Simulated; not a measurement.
{"material": "amorphous SiO₂/largely crystalline HfO₂ with an oxide layer of 75% Al and 25% Eu", "family": "dipole layers between amorphous silica and largely crystalline hafnia", "design": {"dopant": "Eu", "codopant": "Al", "share": 75}, "added_cations_1e14_per_cm2": {"Al": 5.44, "Eu": 1.81}, "method": "Learned potentials made this structure. NEP89 quenched the two films, and PET-MAD relaxed them, and then, with every mass set to 25 u, melted the middle of the stack at 5000 K, held it at 3200 K for 4.5 ps, cooled it to 1400 K in 9 ps and then to 100 K, and relaxed it. r²SCAN in VASP at 420 eV (PAW, Γ point, dipole correction) then relaxed it for up to 12 steps, towards 0.12 eV/Å. Atoms tagged 0 stayed where the potentials put them, and those tagged 2 moved as one body. A threshold shift is the vacuum step of a blank, which is the same stack with a layer of HfO₂, less this stack's. The learned potential is poor for open 4f shells, so it melted Y in place of Eu, and only the DFT relaxation tells the two apart. There Eu is trivalent, with its 4f electrons held in the core, so their levels are left out of the gap. Our DFT code has no PAW file of Eu, Gd or Yb with 4f in the core, so VASP calculated these cells. The undoped ones are our DFT code's.", "check_against_measurements": "This method missed its check: for six elements, differences between mean shifts were 0.32 V off, where 0.25 was allowed and predicting no change gives 0.44. That supports a large change's direction, and not its size. The other quantities are unchecked. Measured with Al alone, in other stacks: +40 mV for each 10¹⁴/cm² (Suarez-Segovia et al., IEEE Electron Device Letters), and +0.12 V for 0.56 nm of its oxide (Zheng et al., IEEE Transactions on Electron Devices, 2022). No measured shift was compared for Eu.", "limits": "There is no silicon channel, gate metal or fixed charge, and the layer was put at the interface by hand. The potentials have no explicit long-range electrostatics. PET-MAD's energies favour large dipoles more than r²SCAN's do, so it probably exaggerates differences between layers. The slab's free faces can set its gap. The melt's height is fixed by an assumed volume for each oxide, which the added thickness mostly repeats.", "note": "This is one small glass. Its step scatters from glass to glass by 0.6 to 1.2 V, depending on the layer, so only the mean of many is a prediction. A state's shares are of its weight inside VASP's PAW spheres, and another division would give other shares.", "zero_of_the_shifts": "The blank only adds HfO₂ to HfO₂, which should shift nothing, yet its vacuum step lies 0.26 ± 0.05 V from that of the stack with no layer, for an unknown cause. So the zero of these shifts is unsure by about that much, and those from the blank were mostly more negative than the measured ones.", "threshold_shift_of_all_cells_V": {"mean": 0.061, "standard_error": 0.088, "cells": 125, "mean_from_the_stack_with_no_layer": 0.329}, "r2SCAN": {"vacuum_step_hafnia_less_silica_eV": -1.22, "slab_gap_eV": 4.317, "highest_filled_state_shares": {"Si": 0.0, "O": 0.95, "Hf": 0.05, "Al": 0.0, "Eu": 0.0}, "lowest_empty_state_shares": {"Si": 0.0, "O": 0.15, "Hf": 0.85, "Al": 0.0, "Eu": 0.0}, "threshold_shift_V": -0.306, "largest_force_left_eV_per_angstrom": 0.094, "dopants": {"Al": {"effective_coordination_number": 3.9, "oxygen_bond_angstrom": 1.763, "share_of_its_oxygens_on_Si": 0.57, "share_of_its_oxygens_on_Hf": 0.48}, "Eu": {"effective_coordination_number": 6.38, "oxygen_bond_angstrom": 2.367, "share_of_its_oxygens_on_Si": 0.46, "share_of_its_oxygens_on_Hf": 0.54}}, "Si_O_Si_bridges": 40, "oxygens_on_one_Si": 16, "O_O_bonds": 0}, "structure_from_the_learned_potentials": {"cell_angstrom": [10.5, 10.5, 29.0], "elements": "Si Si O O Si O Si O Si Si O O O O O O Si O O Si O O Si O O O O O Si O O O O Si O O Si Si O O Si O Si Si O O Si Si O O O O O O Si O O O O O O O Si O O Si O Si Si O O Si O O O Hf Hf O Hf Hf O Hf Hf O O O O O O Hf O O O O O O O O O Hf Hf O O O Hf Hf O O O Hf O O O O Hf O Hf O O Hf Hf O Hf Hf Hf Hf O O O O O Hf O Hf O O O O O Hf O O O Hf O O Al O Al O O Eu O O Eu Al Al Al O Al O O O O", "tags": "10101111000111100010000110110000000110011110001110101001110001100001000111221222111212212211122122212112111212222121112212112121112222112121112211111111111111111111", "positions_angstrom": [[1.703, 5.331, 13.308], [3.743, 7.962, 6.41], [9.484, 2.947, 15.544], [6.683, 7.696, 8.305], [0.352, 7.768, 12.316], [0.61, 10.266, 9.576], [5.939, 8.484, 11.296], [2.699, 5.602, 9.437], [7.82, 4.75, 7.463], [2.595, 2.684, 7.739], [5.491, 1.182, 6.576], [10.448, 1.314, 13.797], [8.54, 8.19, 15.566], [4.592, 8.634, 12.046], [6.29, 9.723, 10.355], [7.615, 5.301, 8.981], [2.109, 6.927, 8.719], [10.08, 1.79, 8.576], [6.295, 7.031, 10.71], [6.416, 6.373, 9.189], [4.412, 10.348, 8.538], [3.906, 3.559, 8.059], [4.159, 0.345, 7.002], [5.639, 4.978, 13.016], [7.495, 6.85, 13.518], [9.396, 4.462, 7.3], [4.958, 0.741, 13.79], [4.503, 0.955, 11.092], [6.806, 7.455, 6.693], [1.114, 6.364, 7.587], [6.284, 1.548, 9.073], [2.072, 2.208, 9.176], [2.573, 7.153, 5.558], [4.028, 4.717, 9.18], [5.128, 5.672, 8.527], [1.24, 3.801, 13.32], [0.027, 8.758, 9.599], [6.64, 1.864, 7.507], [7.368, 5.939, 6.438], [4.033, 2.969, 12.741], [9.207, 1.487, 14.863], [0.569, 6.189, 12.413], [9.42, 4.14, 16.608], [9.496, 8.738, 6.765], [3.752, 9.564, 6.11], [1.523, 3.654, 7.066], [3.987, 1.381, 12.61], [0.702, 1.418, 9.678], [4.611, 4.26, 10.607], [0.493, 5.216, 5.37], [9.866, 8.342, 13.534], [6.892, 3.44, 7.23], [3.337, 9.507, 17.37], [9.544, 8.254, 8.326], [1.056, 6.641, 5.995], [1.377, 7.865, 9.741], [9.94, 8.357, 11.069], [0.432, 1.922, 11.144], [3.296, 7.754, 7.974], [2.926, 1.389, 6.849], [8.011, 1.134, 7.11], [0.028, 3.746, 17.778], [4.38, 4.461, 12.224], [10.473, 7.84, 5.813], [5.292, 7.533, 6.077], [9.605, 1.288, 7.082], [10.063, 10.273, 6.7], [5.317, 0.444, 9.781], [0.107, 3.94, 6.362], [7.954, 8.522, 6.223], [10.096, 2.412, 5.973], [8.244, 8.17, 13.924], [0.574, 0.508, 18.065], [7.402, 7.776, 17.955], [1.707, 4.024, 21.813], [8.427, 0.523, 23.195], [6.755, 2.356, 18.338], [4.426, 7.529, 21.62], [3.18, 0.525, 23.204], [5.841, 2.274, 22.094], [4.743, 6.914, 17.723], [4.146, 0.247, 16.103], [1.666, 2.331, 18.058], [9.678, 4.027, 21.609], [0.362, 2.368, 19.916], [9.677, 0.526, 21.613], [4.476, 2.278, 23.571], [8.158, 1.023, 17.69], [4.426, 0.529, 21.617], [0.594, 5.775, 22.095], [2.847, 9.292, 19.756], [6.296, 10.051, 15.784], [2.166, 7.161, 18.225], [9.675, 7.526, 21.61], [1.706, 7.527, 21.814], [3.102, 2.028, 19.379], [9.724, 2.278, 23.569], [7.284, 9.276, 23.618], [7.284, 5.771, 23.624], [7.841, 9.605, 17.032], [5.841, 9.275, 22.097], [3.099, 5.455, 12.428], [8.252, 5.816, 19.421], [2.034, 2.275, 23.63], [8.892, 7.771, 19.55], [9.506, 0.725, 19.454], [6.457, 5.735, 15.897], [2.035, 9.276, 23.629], [5.442, 9.179, 19.948], [3.179, 7.525, 23.206], [6.956, 0.525, 21.803], [4.426, 4.032, 21.619], [1.706, 0.525, 21.816], [2.668, 1.538, 16.431], [0.593, 2.275, 22.098], [8.252, 2.425, 19.764], [6.539, 5.898, 17.823], [4.576, 7.193, 14.359], [9.725, 9.271, 23.569], [8.43, 7.522, 23.196], [9.382, 4.132, 19.539], [7.283, 2.273, 23.618], [4.281, 0.288, 19.518], [4.102, 7.49, 19.542], [0.592, 9.274, 22.098], [1.355, 9.081, 18.306], [6.956, 4.025, 21.804], [7.297, 9.343, 13.199], [10.027, 7.924, 17.934], [5.57, 2.233, 20.002], [6.953, 7.523, 21.811], [3.179, 4.025, 23.205], [9.725, 5.772, 23.566], [8.429, 4.022, 23.194], [3.108, 5.754, 20.123], [8.072, 4.022, 17.578], [4.476, 5.776, 23.581], [9.734, 5.641, 16.145], [2.033, 5.776, 23.625], [4.202, 4.035, 19.538], [0.149, 9.26, 19.981], [5.567, 5.809, 19.926], [4.478, 9.278, 23.575], [5.839, 5.773, 22.102], [7.735, 1.513, 14.232], [1.965, 6.082, 14.714], [1.798, 5.63, 18.985], [3.225, 9.358, 14.761], [6.038, 6.13, 14.25], [0.339, 5.62, 19.916], [2.43, 1.015, 12.948], [3.165, 7.311, 16.111], [5.281, 0.923, 17.781], [9.428, 0.078, 15.681], [1.021, 9.94, 14.48], [3.533, 8.233, 13.367], [1.051, 2.201, 12.728], [10.038, 7.352, 16.246], [2.543, 4.228, 18.213], [6.618, 0.215, 14.136], [5.522, 3.966, 18.03], [1.769, 8.495, 12.762], [8.214, 9.653, 19.257], [1.01, 8.39, 16.075]]}, "structure_after_r2SCAN": {"cell_angstrom": [10.5, 10.5, 29.0], "elements": "Si Si O O Si O Si O Si Si O O O O O O Si O O Si O O Si O O O O O Si O O O O Si O O Si Si O O Si O Si Si O O Si Si O O O O O O Si O O O O O O O Si O O Si O Si Si O O Si O O O Hf Hf O Hf Hf O Hf Hf O O O O O O Hf O O O O O O O O O Hf Hf O O O Hf Hf O O O Hf O O O O Hf O Hf O O Hf Hf O Hf Hf Hf Hf O O O O O Hf O Hf O O O O O Hf O O O Hf O O Al O Al O O Eu O O Eu Al Al Al O Al O O O O", "tags": "10101111000111100010000110110000000110011110001110101001110001100001000111221222111212212211122122212112111212222121112212112121112222112121112211111111111111111111", "positions_angstrom": [[1.294, 5.067, 13.175], [3.743, 7.962, 6.41], [8.721, 2.643, 15.178], [6.683, 7.696, 8.305], [0.069, 7.494, 12.168], [0.613, 10.255, 9.59], [5.884, 8.446, 11.4], [2.709, 5.616, 9.439], [7.82, 4.75, 7.463], [2.595, 2.684, 7.739], [5.491, 1.182, 6.576], [10.055, 1.076, 13.6], [8.105, 7.848, 15.33], [4.371, 8.532, 11.898], [6.216, 9.718, 10.449], [7.615, 5.301, 8.981], [2.109, 6.927, 8.719], [10.08, 1.79, 8.576], [6.249, 7.026, 10.7], [6.416, 6.373, 9.189], [4.412, 10.348, 8.538], [3.906, 3.559, 8.059], [4.159, 0.345, 7.002], [5.223, 4.465, 13.097], [7.14, 6.376, 13.36], [9.396, 4.462, 7.3], [4.532, 0.516, 13.658], [4.316, 0.857, 10.996], [6.806, 7.455, 6.693], [1.114, 6.364, 7.587], [6.284, 1.548, 9.073], [2.072, 2.208, 9.176], [2.573, 7.153, 5.558], [4.028, 4.717, 9.18], [5.128, 5.672, 8.527], [0.831, 3.557, 13.359], [0.015, 8.755, 9.577], [6.64, 1.864, 7.507], [7.368, 5.939, 6.438], [3.426, 2.712, 12.533], [8.692, 1.158, 14.506], [0.232, 5.905, 12.182], [8.821, 3.784, 16.292], [9.496, 8.738, 6.765], [3.752, 9.564, 6.11], [1.523, 3.654, 7.066], [3.598, 1.132, 12.439], [0.698, 1.41, 9.654], [4.478, 4.148, 10.604], [0.493, 5.216, 5.37], [9.47, 7.945, 13.341], [6.892, 3.44, 7.23], [2.847, 9.32, 17.228], [9.544, 8.254, 8.326], [1.056, 6.641, 5.995], [1.356, 7.854, 9.742], [9.797, 8.275, 10.952], [0.3, 1.962, 11.061], [3.296, 7.754, 7.974], [2.926, 1.389, 6.849], [8.011, 1.134, 7.11], [-0.571, 3.281, 17.422], [3.996, 4.177, 12.161], [10.473, 7.84, 5.813], [5.292, 7.533, 6.077], [9.605, 1.288, 7.082], [10.063, 10.273, 6.7], [5.309, 0.412, 9.778], [0.107, 3.94, 6.362], [7.954, 8.522, 6.223], [10.096, 2.412, 5.973], [7.878, 7.706, 13.704], [0.001, 0.124, 17.787], [6.909, 7.412, 17.678], [1.078, 3.639, 21.494], [7.797, 0.138, 22.876], [6.194, 2.019, 18.075], [3.796, 7.144, 21.3], [2.551, 0.14, 22.885], [5.212, 1.89, 21.775], [4.262, 6.607, 17.513], [3.661, -0.01, 15.86], [1.067, 1.941, 17.722], [9.048, 3.642, 21.289], [-0.22, 2.004, 19.594], [9.047, 0.141, 21.293], [3.847, 1.893, 23.252], [7.595, 0.679, 17.415], [3.796, 0.144, 21.297], [-0.036, 5.39, 21.775], [2.255, 8.898, 19.523], [5.845, 9.668, 15.49], [1.662, 6.818, 17.986], [9.045, 7.141, 21.29], [1.077, 7.142, 21.495], [2.525, 1.616, 18.99], [9.095, 1.893, 23.25], [6.655, 8.891, 23.299], [6.654, 5.386, 23.304], [7.361, 9.257, 16.755], [5.211, 8.89, 21.777], [2.72, 5.176, 12.347], [7.683, 5.441, 19.164], [1.404, 1.89, 23.311], [8.344, 7.392, 19.242], [8.919, 0.374, 19.158], [5.994, 5.414, 15.751], [1.405, 8.891, 23.31], [4.848, 8.808, 19.641], [2.549, 7.14, 22.887], [6.326, 0.14, 21.484], [3.797, 3.648, 21.3], [1.076, 0.14, 21.497], [2.011, 1.107, 16.031], [-0.036, 1.89, 21.779], [7.678, 2.061, 19.487], [6.02, 5.55, 17.662], [4.224, 6.884, 14.078], [9.096, 8.886, 23.25], [7.8, 7.136, 22.876], [8.82, 3.747, 19.223], [6.653, 1.888, 23.298], [3.684, -0.128, 19.169], [3.489, 7.111, 19.281], [-0.037, 8.889, 21.778], [0.8, 8.72, 18.073], [6.327, 3.64, 21.485], [6.827, 8.845, 12.882], [9.544, 7.491, 17.685], [4.97, 1.863, 19.692], [6.323, 7.138, 21.492], [2.549, 3.64, 22.886], [9.095, 5.387, 23.247], [7.8, 3.637, 22.874], [2.53, 5.342, 19.821], [7.517, 3.68, 17.331], [3.846, 5.391, 23.261], [9.219, 5.284, 15.884], [1.403, 5.391, 23.306], [3.605, 3.636, 19.229], [-0.443, 8.883, 19.692], [4.978, 5.408, 19.652], [3.848, 8.893, 23.256], [5.209, 5.388, 21.783], [7.322, 1.029, 13.69], [1.432, 5.846, 14.576], [1.236, 5.258, 18.675], [2.913, 9.046, 14.592], [5.644, 5.775, 14.111], [-0.234, 5.216, 19.585], [2.058, 0.68, 12.785], [2.771, 7.02, 15.871], [4.768, 0.618, 17.461], [8.882, -0.215, 15.392], [0.675, 9.747, 14.375], [3.257, 8.02, 13.123], [0.766, 1.991, 12.687], [9.614, 6.982, 15.991], [1.942, 3.833, 17.908], [6.143, -0.179, 13.866], [4.956, 3.612, 17.759], [1.468, 8.189, 12.669], [7.681, 9.289, 18.925], [0.544, 8.112, 15.905]]}, "run_times": ["melt and quench of 2 cells with the learned potential PET-MAD, 64 runs (164 atoms): 3,118 to 6,490 s each on 4 vCPUs (AMD EPYC).", "r²SCAN relaxation in VASP, 128 runs (164 atoms): 824 to 10,440 s each on 16 vCPUs (AMD EPYC, Intel Xeon).", "HSE06 single point in VASP, 4 runs (164 atoms): 1,146 to 2,116 s each on 16 vCPUs (AMD EPYC)."]}